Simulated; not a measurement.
{"formula": "La5ZnGa4", "space_group": "P4/mmm", "property": "orbital make-up of the electronic states", "method": {"name": "r²SCAN, with Löwdin's projections of the states", "program": "our DFT code", "known_error": "In our tests on 61 crystals, our DFT code and VASP agreed within 0.05 eV on a centre and 1 point on a share nine times in ten, but another choice of orbitals often changes a share by 10 to 60% of itself, and typically moves a centre by 0.1 eV, or by 0.3 for an early metal's d and 0.7 for a metal's p."}, "notes": ["Our DFT code projects the states on free atoms' orbitals, made orthogonal by Löwdin's method, and our own script averages over energy, so counts and shares are approximate.", "A shell's centre is the mean energy of the middle 80% of its filled states, over all its element's atoms, and its marks are the means around their 10% and 90% points. Its count includes its share of the bonds, so a formally empty shell has one too.", "In our tests against measurement (in arXiv:1505.05245 and arXiv:2007.11150), r²SCAN put the d states of Zn and Cd 1.6 to 3.2 eV too high.", "Energies are from the Fermi level, and states are counted down to −12 eV, or −17 for La 5d, Zn 3d, Ga 4s and Ga 4p. A shell may have gaps between its marks, so its centre is a mean and needn't be a level. Weight in a distant band can pull a mark far out, and the centre too.", "Densities of states are of both spins, and are converged to about 5%, except beside narrow peaks and in dips. Those at the Fermi level are averaged over about 0.1 eV, so beside a steep edge they take in its tail.", "The rest of the states lies in shells that aren't named, such as most elements' outer s, or in no orbital, as between the atoms. Most metals' empty p shells aren't projected on, so their neighbours' counts and shares take in part of that weight.", "The d shell of La is wide enough to take in part of the neighbours' states, so its weight in the filled states and at the Fermi level can be too high.", "The f shell of La is empty in the free atom, so its count is mixed in from other states, and its weight in the filled states and at the Fermi level depends much on the projection."], "values": {"filled_shells": {"La 5d": {"electrons_per_atom": 2.3, "centre_eV": -1.8, "lower_mark_eV": -5.7, "upper_mark_eV": -0.2}, "La 4f": {"electrons_per_atom": 0.2, "centre_eV": -0.93, "lower_mark_eV": -3.6, "upper_mark_eV": -0.1}, "Zn 3d": {"electrons_per_atom": 9.9, "centre_eV": -7.17, "lower_mark_eV": -7.2, "upper_mark_eV": -7.1}, "Ga 4s": {"electrons_per_atom": 1.2, "centre_eV": -5.84, "lower_mark_eV": -6.6, "upper_mark_eV": -4.1}, "Ga 4p": {"electrons_per_atom": 1.9, "centre_eV": -1.37, "lower_mark_eV": -3.3, "upper_mark_eV": -0.3}}, "states_at_the_fermi_level_per_eV_per_atom": 0.76, "mean_states_per_eV_per_atom_in_ranges_from_the_fermi_level": {"−1.5 to 0 eV": 0.8, "−0.3 to 0 eV": 0.93, "0 to 0.3 eV": 0.52, "0 to 1.5 eV": 1.04}, "shares_at_the_fermi_level_percent": {"La 5d": 59, "Ga 4p": 23, "La 4f": 7, "Ga 4s": 2, "the rest": 8}, "states_at_the_fermi_level_per_eV_per_atom_of_its_element": {"La 5d": 0.89, "La 4f": 0.11, "Zn 3d": 0.019, "Ga 4s": 0.042, "Ga 4p": 0.44}}, "structure": {"cell": {"a": 3.744, "c": 19.116}, "sites": [["La", "1a", 0, 0, 0], ["La", "2g", 0, 0, 0.2004], ["La", "2g", 0, 0, 0.4], ["Zn", "1d", 0.5, 0.5, 0.5], ["Ga", "2h", 0.5, 0.5, 0.1002], ["Ga", "2h", 0.5, 0.5, 0.3031]], "relaxed_in": "r²SCAN", "starting_structure": "a calculated one from the Alexandria database"}, "ground_state": {"method": "r²SCAN", "program": "our DFT code", "energy_above_hull_meV_per_atom": 59, "magnetic_order": "none"}, "notes_on_the_results": {"notes": ["Within 1.5 eV of the Fermi level the density of states, per eV and atom and averaged over about 0.1 eV, is highest (1.95) at +1.05 eV. Within 1.5 eV of the Fermi level it is lowest (0.28) at +0.40 eV."]}, "run_times": {"this_property": ["Our DFT code, r²SCAN single point with density of states (10 atoms, 300 k-points, 1,296-point k-mesh for the density of states): 22 s on 16 vCPUs (AMD EPYC)."]}}